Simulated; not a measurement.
{"formula": "C11H12N4O", "space_group": "C2/c", "property": "effective masses", "method": {"name": "r²SCAN+rVV10 without spin–orbit coupling or phonons, as the bare bands' conductivity masses, averaged over each edge's carriers at 300 K", "program": "The DFT code and BoltzTraP2 26.3.1"}, "notes": ["A carrier's mass is the harmonic mean over directions.", "The distance to the next band is the least at one k-point, among the states within 0.1 eV of the edge.", "Coordinates of k are in the reciprocal axes of the conventional cell.", "The remaining notes are on the crystal's structure and ground state.", "In a crystal of molecules, the gap in r²SCAN+rVV10 was typically 35 to 45% narrower than by G₀W₀ in our tests."], "caution": "Some of these results are doubtful; see the notes after them.", "structure": {"cell": {"a": 14.342, "b": 4.549, "c": 15.879, "beta": 108.52}, "sites": [["C", "4e", 0, -0.0197, 0.25], ["C", "8f", 0.095, 0.2943, 0.0087], ["C", "8f", 0.139, 0.5008, 0.4688], ["C", "8f", 0.2103, 0.363, 0.1437], ["C", "8f", 0.2245, 0.3577, 0.5197], ["C", "8f", 0.2402, 0.0699, 0.39], ["H", "8f", 0.0293, 0.1803, 0.969], ["H", "8f", 0.0483, 0.3957, 0.7062], ["H", "8f", 0.0799, 0.0568, 0.6656], ["H", "8f", 0.1055, 0.4571, 0.3986], ["H", "8f", 0.1743, 0.1695, 0.3455], ["H", "8f", 0.2379, 0.3041, 0.2136], ["O", "4e", 0, 0.2565, 0.25], ["N", "8f", 0.0515, 0.1727, 0.7069], ["N", "8f", 0.129, 0.2241, 0.0947]], "relaxed_in": "r²SCAN+rVV10", "starting_structure": "a measured one from the Crystallography Open Database"}, "values": {"electron_mass_mₑ": 5.9, "electron_masses_by_direction_mₑ": {"along b": 2.4, "at 20° from the normal to the bc plane": 15, "at 20° from c": 43}, "electron_density_of_states_mass_mₑ": 7.5, "effective_density_of_conduction_states_at_300_K_per_cm3": 5.2e+20, "conduction_bottom_at": "near k = (0.05, 0.46, −0.03)", "distance_to_the_next_conduction_band_eV": 0.0, "hole_mass_mₑ": 10, "hole_masses_by_direction_mₑ": {"normal to the ab plane": 7.1, "along b": 9.2, "along a": 20}, "hole_density_of_states_mass_mₑ": 12, "effective_density_of_valence_states_at_300_K_per_cm3": 9.9e+20, "valence_top_at": "zone-boundary point k = (1, 0, 0)", "distance_to_the_next_valence_band_eV": 0.0}, "ground_state": {"method": "r²SCAN+rVV10", "program": "dft", "energy_above_hull_meV_per_atom": 155, "magnetic_order": "none"}, "notes_on_the_results": {"notes": ["HSE06 puts the valence top at zone-boundary point k = (0.5, 0.5, 0), so the holes' masses may differ from these.", "The remaining notes are on the crystal's structure and ground state.", "Its volume ends 7% smaller than in the measured structure from which it began. The calculation leaves out thermal and zero-point expansion."], "on_the_method": {"known_error": "We have no test on crystals of molecules or on bands as narrow as its electrons' and holes', whose masses depend strongly on the functional, and whose real carriers often hop as small polarons."}}, "run_times": {"this_property": ["r²SCAN+rVV10 single point with band energies, 7 runs (56 atoms, 25 k-points): from 9 s (bands at 1 k-point) to 68 s (bands at 124 k-points) on 16 vCPUs (Intel Xeon), summing to 4.3 min.", "BoltzTraP2, band interpolation and Boltzmann transport (56 atoms, 10 bands, 384 irreducible k-points): 22 s on 4 vCPUs (AMD EPYC).", "Together these used 70 vCPU-minutes."]}}